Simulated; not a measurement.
{"material": "amorphous Tb₀.₇B₀.₃O₁.₅ on GaN", "family": "amorphous insulators on GaN and silicon carbide", "design": {"channel": "GaN", "host": "Tb", "guest": "B", "share": 0.3, "nitrogen": 0}, "what": "one cell of amorphous Tb₀.₇B₀.₃O₁.₅", "formula": "Tb28B12O60", "method": "Quenched from the melt with the learned potential PET-MAD, which also gave the vibrations, and relaxed with its cell in r²SCAN (our DFT code). The gap with vibrations is from one snapshot, so its difference from the gap at rest is noisy. A gap is at Γ. It passes over one filled level for every 20 anions, and up to as many empty ones that are spread over fewer than ten atoms. The optical permittivity is from r²SCAN in VASP.", "check_against_measurements": {"summary": "Barriers for holes were compared with 18 photoemission values from three groups, mostly of simple oxides on GaN. A change of insulator within one group's values was 0.63 eV off, against 1.03 eV for predicting no change, but among the metal oxides alone it was hardly better than predicting no change. Barriers for electrons failed the same check (1.6 eV off, no better than no change), and oxynitrides, the interface's own dipole and the other properties are unchecked.", "properties": {"barrier for holes": {"bar": "missed, with an error in a change of 0.63 eV, where 0.5 was allowed and predicting no change gives 1.03", "least_change_taken_as_resolved": "0.65 eV"}}, "failed": {"barrier for electrons": "an error in a change of 1.63 eV, against a bar of 0.50 and 1.60 for predicting no change"}}, "known_limit": "Against 12 measured cases on GaN and SiC, ten of this method's conduction edges were within about 0.8 eV, as often high as low. MgO's was about 3 eV too low, and that of an oxide of Al and Ti 1.5 eV too high. So a change in the barrier for electrons between insulators was no better than predicting none. Where our DFT code holds a lanthanide's 4f shell in the core, it uses pslibrary's PAW files with an added f projector. That projector was set by agreement with VASP, so a repeat in VASP isn't wholly independent.", "caveats": ["The learned potential treated Tb as Y. DFT has Tb with its 4f shell in the core, so the edges leave out any 4f levels.", "By our own rule, a cell is partly crystallised if its cations' strongest Bragg peak is over half a perfect crystal's. Glassy ones have 0.15 to 0.4 of it, and some lie between.", "The hybrid's gaps of these glasses can miss those of real films by about 2 eV either way. Silica's is 9.9 eV against a measured 8.9 (Afanas'ev and Stesmans, 2000), and MgO's barriers on GaN are 2.3 eV for holes and 0.1 for electrons, against a measured 1.2 and 2.8 (Supardan and colleagues, 2019)."], "quench_ps": 14.1, "partly_crystallised": false, "density_g_cm3": 6.437, "optical_permittivity_zz": 3.298, "gap_ev": {"r2scan": 4.298, "hse06": 5.325, "dielectric_dependent_pbe0": 6.546, "dielectric_dependent_pbe0_with_vibrations": 6.39}, "cations": {"B": {"anions_around": 3.0, "median_bond_angstrom": 1.377}, "Tb": {"anions_around": 6.571, "median_bond_angstrom": 2.32}}, "largest_force_left_ev_angstrom": 0.047, "structure_from_learned_potential": {"lattice_angstrom": [[11.26, 0.0, 0.0], [0.0, 11.26, 0.0], [0.0, 0.0, 11.26]], "sites_fractional": [["B", 0.9428, 0.9343, 0.6463], ["O", 0.9163, 0.9552, 0.0281], ["O", 0.0308, 0.6411, 0.5921], ["Tb", 0.9423, 0.6701, 0.7809], ["B", 0.2486, 0.0229, 0.5932], ["Tb", 0.2332, 0.2766, 0.2269], ["Tb", 0.0984, 0.5292, 0.9928], ["Tb", 0.7727, 0.4339, 0.053], ["O", 0.2771, 0.2643, 0.6608], ["O", 0.2066, 0.0325, 0.7082], ["O", 0.8698, 0.2897, 0.9683], ["Tb", 0.8588, 0.132, 0.116], ["O", 0.214, 0.5983, 0.1575], ["Tb", 0.4489, 0.1551, 0.7206], ["O", 0.4602, 0.7883, 0.1396], ["Tb", 0.5988, 0.6174, 0.1657], ["Tb", 0.3581, 0.7086, 0.2992], ["O", 0.0218, 0.7429, 0.3431], ["B", 0.8186, 0.448, 0.6966], ["Tb", 0.8571, 0.7455, 0.0902], ["O", 0.6297, 0.2618, 0.0409], ["O", 0.5211, 0.6936, 0.7049], ["Tb", 0.4731, 0.8595, 0.6046], ["O", 0.9868, 0.1535, 0.8619], ["Tb", 0.5452, 0.2461, 0.2369], ["B", 0.9975, 0.3198, 0.1674], ["O", 0.7473, 0.0447, 0.4404], ["O", 0.195, 0.8478, 0.2769], ["Tb", 0.7802, 0.438, 0.349], ["B", 0.4484, 0.8132, 0.0181], ["B", 0.0917, 0.7857, 0.2526], ["O", 0.6135, 0.5196, 0.983], ["Tb", 0.1797, 0.8721, 0.8235], ["O", 0.4441, 0.4617, 0.7834], ["B", 0.9732, 0.5382, 0.5682], ["B", 0.7274, 0.1328, 0.3604], ["O", 0.287, 0.7936, 0.6751], ["Tb", 0.3475, 0.6296, 0.788], ["O", 0.2047, 0.9968, 0.9665], ["O", 0.7096, 0.2461, 0.4025], ["Tb", 0.0946, 0.9821, 0.1303], ["O", 0.6109, 0.2105, 0.8382], ["O", 0.5382, 0.6408, 0.3539], ["O", 0.4146, 0.5429, 0.1647], ["O", 0.369, 0.0394, 0.5741], ["Tb", 0.8727, 0.9086, 0.3679], ["Tb", 0.1463, 0.7891, 0.511], ["O", 0.7532, 0.537, 0.7511], ["O", 0.3006, 0.5016, 0.9886], ["O", 0.7555, 0.8367, 0.2378], ["O", 0.9989, 0.8808, 0.7474], ["O", 0.6683, 0.7596, 0.0356], ["Tb", 0.8392, 0.9776, 0.8566], ["O", 0.6373, 0.419, 0.2211], ["O", 0.9135, 0.5868, 0.9646], ["Tb", 0.7086, 0.1546, 0.6045], ["B", 0.3129, 0.5491, 0.1029], ["O", 0.8016, 0.5787, 0.1914], ["O", 0.7991, 0.7877, 0.8351], ["O", 0.2415, 0.0851, 0.2046], ["O", 0.0494, 0.2158, 0.1328], ["O", 0.7684, 0.3469, 0.6587], ["O", 0.4824, 0.0498, 0.2087], ["O", 0.0677, 0.4198, 0.1679], ["O", 0.8811, 0.3238, 0.2052], ["O", 0.4198, 0.7289, 0.9355], ["Tb", 0.5862, 0.4509, 0.6522], ["O", 0.3908, 0.278, 0.1172], ["B", 0.553, 0.5596, 0.4411], ["B", 0.6488, 0.1817, 0.9488], ["O", 0.3567, 0.2038, 0.8916], ["Tb", 0.365, 0.0817, 0.0468], ["O", 0.386, 0.2225, 0.3609], ["Tb", 0.1786, 0.203, 0.8095], ["O", 0.5854, 0.0146, 0.6653], ["O", 0.9474, 0.4941, 0.4588], ["O", 0.4737, 0.9281, 0.9838], ["Tb", 0.3455, 0.3431, 0.5046], ["O", 0.7047, 0.0742, 0.9802], ["O", 0.2324, 0.6412, 0.4249], ["Tb", 0.3458, 0.0217, 0.3599], ["O", 0.6657, 0.5275, 0.4793], ["O", 0.9372, 0.4799, 0.6744], ["O", 0.4604, 0.5047, 0.5004], ["O", 0.1853, 0.988, 0.4968], ["Tb", 0.4659, 0.3776, 0.96], ["O", 0.9557, 0.0296, 0.2571], ["O", 0.1975, 0.3815, 0.3839], ["B", 0.9717, 0.2656, 0.9074], ["O", 0.0507, 0.7825, 0.1382], ["O", 0.4146, 0.8509, 0.4219], ["Tb", 0.6192, 0.9339, 0.1377], ["O", 0.7095, 0.11, 0.241], ["O", 0.5338, 0.2716, 0.5978], ["O", 0.8664, 0.0271, 0.666], ["Tb", 0.6393, 0.6781, 0.8611], ["O", 0.064, 0.3491, 0.8969], ["O", 0.9609, 0.8798, 0.5417], ["Tb", 0.1024, 0.5376, 0.3361], ["O", 0.1357, 0.6723, 0.8538]]}, "structure_after_r2scan": {"lattice_angstrom": [[11.894, -0.032, -0.013], [-0.032, 10.525, 0.054], [-0.013, 0.054, 11.415]], "sites_fractional": [["B", 0.9372, 0.9204, 0.6547], ["O", 0.9427, 0.9607, 0.0315], ["O", 0.0704, 0.5849, 0.5611], ["Tb", 0.9374, 0.6825, 0.791], ["B", 0.237, 0.0367, 0.5913], ["Tb", 0.2252, 0.2958, 0.2143], ["Tb", 0.0974, 0.5579, 0.0125], ["Tb", 0.7959, 0.4377, 0.0493], ["O", 0.2784, 0.3194, 0.6578], ["O", 0.2078, 0.0616, 0.706], ["O", 0.8847, 0.2643, 0.9782], ["Tb", 0.8611, 0.0993, 0.1542], ["O", 0.2386, 0.5559, 0.1624], ["Tb", 0.4293, 0.1741, 0.7051], ["O", 0.4571, 0.7875, 0.1359], ["Tb", 0.6007, 0.6092, 0.1525], ["Tb", 0.3528, 0.6966, 0.2855], ["O", 0.0329, 0.7413, 0.3533], ["B", 0.8099, 0.4681, 0.6916], ["Tb", 0.8538, 0.767, 0.0766], ["O", 0.575, 0.2002, 0.9835], ["O", 0.5214, 0.6915, 0.7025], ["Tb", 0.4538, 0.8544, 0.601], ["O", 0.0136, 0.1631, 0.8519], ["Tb", 0.5247, 0.2506, 0.2545], ["B", 0.9911, 0.3142, 0.1779], ["O", 0.7518, 0.0437, 0.4398], ["O", 0.1938, 0.8335, 0.2628], ["Tb", 0.7699, 0.4358, 0.3439], ["B", 0.4614, 0.8147, 0.0168], ["B", 0.0914, 0.7709, 0.2525], ["O", 0.6394, 0.515, 0.9705], ["Tb", 0.1732, 0.886, 0.8181], ["O", 0.4612, 0.4557, 0.7883], ["B", 0.9728, 0.5193, 0.5645], ["B", 0.7119, 0.1367, 0.3678], ["O", 0.2856, 0.7879, 0.6811], ["Tb", 0.3577, 0.6221, 0.798], ["O", 0.2223, 0.976, 0.9768], ["O", 0.6842, 0.2525, 0.4146], ["Tb", 0.1055, 0.9821, 0.1297], ["O", 0.6992, 0.1392, 0.8235], ["O", 0.5338, 0.6532, 0.3321], ["O", 0.4302, 0.5297, 0.1192], ["O", 0.3489, 0.0595, 0.562], ["Tb", 0.8818, 0.8957, 0.3877], ["Tb", 0.1683, 0.7688, 0.5094], ["O", 0.7537, 0.5685, 0.7417], ["O", 0.2927, 0.5081, 0.9669], ["O", 0.7836, 0.8851, 0.2231], ["O", 0.9972, 0.8953, 0.7602], ["O", 0.6671, 0.7662, 0.0472], ["Tb", 0.8617, 0.0215, 0.8626], ["O", 0.6433, 0.4027, 0.1967], ["O", 0.9135, 0.5875, 0.9684], ["Tb", 0.6967, 0.1486, 0.618], ["B", 0.3226, 0.5331, 0.082], ["O", 0.7962, 0.5846, 0.1931], ["O", 0.8095, 0.8052, 0.8674], ["O", 0.245, 0.0937, 0.1979], ["O", 0.0464, 0.2072, 0.146], ["O", 0.7597, 0.3624, 0.6568], ["O", 0.4709, 0.0476, 0.2308], ["O", 0.0477, 0.4286, 0.1738], ["O", 0.8805, 0.3123, 0.216], ["O", 0.4482, 0.7237, 0.9324], ["Tb", 0.587, 0.4761, 0.6455], ["O", 0.3898, 0.2829, 0.119], ["B", 0.5528, 0.576, 0.4266], ["B", 0.6619, 0.1332, 0.9368], ["O", 0.3504, 0.2138, 0.8847], ["Tb", 0.3722, 0.086, 0.043], ["O", 0.3693, 0.2538, 0.3621], ["Tb", 0.1861, 0.2489, 0.8056], ["O", 0.5531, 0.0159, 0.655], ["O", 0.9207, 0.48, 0.4637], ["O", 0.4903, 0.9364, 0.9851], ["Tb", 0.3087, 0.3975, 0.4871], ["O", 0.7226, 0.0517, 0.0123], ["O", 0.2408, 0.5995, 0.4139], ["Tb", 0.3272, 0.0318, 0.3606], ["O", 0.6602, 0.548, 0.4623], ["O", 0.926, 0.4958, 0.6754], ["O", 0.4654, 0.5235, 0.4901], ["O", 0.1718, 0.9838, 0.5072], ["Tb", 0.4779, 0.3807, 0.9665], ["O", 0.9799, 0.0077, 0.2791], ["O", 0.1601, 0.3508, 0.3836], ["B", 0.9858, 0.2659, 0.9198], ["O", 0.0499, 0.7426, 0.1434], ["O", 0.367, 0.835, 0.4299], ["Tb", 0.6154, 0.9437, 0.1494], ["O", 0.6914, 0.1221, 0.2494], ["O", 0.5468, 0.2801, 0.6135], ["O", 0.8581, 0.0131, 0.659], ["Tb", 0.644, 0.6984, 0.8627], ["O", 0.0651, 0.3652, 0.9224], ["O", 0.9571, 0.8351, 0.568], ["Tb", 0.0745, 0.5232, 0.3534], ["O", 0.119, 0.6855, 0.8581]]}, "run_times": ["r²SCAN and HSE06 on the channel's crystal in our DFT code (4 atoms): 11 s on 16 vCPUs (Intel Xeon).", "melt, quench and vibrations of the glass with PET-MAD, 6 runs (100 atoms): 920 to 1,463 s each on 4 vCPUs (AMD EPYC, Intel Xeon).", "r²SCAN relaxation of the glass in our DFT code, 6 runs (100 atoms): 214 to 857 s each on 16 vCPUs (Intel Xeon).", "levels of the glass in our DFT code, once with HSE06 and twice with dielectric-dependent PBE0, 6 runs (100 atoms): 254 to 576 s each on 16 vCPUs (Intel Xeon).", "melt and quench of the insulator on the channel with PET-MAD, 10 runs (287 atoms): 824 to 1,952 s each on 16 vCPUs (AMD EPYC, Intel Xeon).", "r²SCAN relaxation of the stack in our DFT code, 10 runs (377 atoms): 427 to 1,241 s each on 16 vCPUs (Intel Xeon)."]}